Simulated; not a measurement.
{"formula": "Ca2Ag3AuAl4", "space_group": "P-4m2", "property": "optical response and colour of a metal", "method": {"name": "r²SCAN", "program": "dft", "known_error": "In our tests on 21 metals, its reflectance near 633 nm missed the measured one by 4 percentage points in the median, but by 19 to 28 in copper, TiN and AuAl₂, and in an earlier test by 38 in VN."}, "notes": ["The spectrum is that of independent particles, without local fields or spin–orbit coupling. The free electrons' damping isn't calculated, but taken as 0.1 eV. The transitions between bands are smeared by 0.1 eV, and their lifetimes, which would smooth peaks and dips, are left out.", "A reflectance is a flat surface's at normal incidence, and the colour is that of its mirror reflection in daylight. They and ε are means over polarisations. The film is free-standing and has that mean ε, and the sunlight is AM1.5G. The sphere is far smaller than the wavelength, and a value for a range is a mean over photon energy.", "r²SCAN puts the filled d bands of Ag too high, so any transitions from them begin too low, in a true metal by some tenths of an eV.", "The lowest plasmon is taken as the first energy at which ε₁ rises through zero with an ε₂ under 2, or under 5 if that zero is sharp. The strongest peak of energy loss can lie far higher. Over 8 eV ε₁ often grazes zero, so the plasmon can be many eV wide, and another zero could have counted. Its energy hasn't been tested against measurement."], "structure": {"cell": {"a": 4.367, "c": 10.788}, "sites": [["Ca", "2g", 0, 0.5, 0.249], ["Ag", "1a", 0, 0, 0], ["Ag", "2g", 0, 0.5, 0.6373], ["Au", "1b", 0.5, 0.5, 0], ["Al", "1c", 0.5, 0.5, 0.5], ["Al", "1d", 0, 0, 0.5], ["Al", "2g", 0, 0.5, 0.8735]], "relaxed_in": "r²SCAN", "starting_structure": "a calculated one from the Alexandria database"}, "values": {"unscreened_plasma_energy_of_free_electrons_eV": 5.66, "least_unscreened_plasma_energy_over_polarisations_eV": 4.45, "polarisation_of_plasmon_and_onset": "across c", "lowest_plasmon_eV": 9.78, "interband_onset_eV": null, "reflectance_percent": {"450 nm": 64, "550 nm": 70, "633 nm": 70, "650 nm": 69}, "permittivity_at_633_nm": {"ε1": -13, "ε2": 15}, "interband_ε2": {"0.5 eV": 111, "0.75 eV": 49, "1 eV": 26, "1.25 eV": 19, "1.5 eV": 14, "2 eV": 14, "3 eV": 5.0, "5 eV": 4.8}, "plasmonic_quality_−ε1/ε2_at_633_nm": 0.84, "colour_CIELAB": {"L*": 87, "a*": -2, "b*": 6, "C*": 6}, "sunlight_absorbed_by_an_opaque_piece_percent": 26, "daylight_through_a_10_nm_film_percent": 32, "width_of_hyperbolic_range_eV": 0.0, "absorption_of_a_small_sphere_in_water_um2_per_um3": {"400 to 700 nm": 28, "700 to 1350 nm": 4.1}, "mean_interband_ε2_from_800_to_2500_nm": 37}, "ground_state": {"method": "r²SCAN", "program": "dft", "energy_above_hull_meV_per_atom": 71, "magnetic_order": "none"}, "notes_on_the_results": {"notes": ["The free electrons' plasma energy is 5.66 eV (6.2 across c and 4.4 along c). The plasmon is given for light polarised across c, where the crystal conducts best. With the transitions between bands, the lowest plasmon lies at 9.78 eV, where that polarisation's ε₁ rises through zero and ε₂, with the free electrons' part, is 1.5.", "Up to 8 eV, the mean ε₂ of the transitions between bands has a local peak of 7.5 at 3.5 eV. For light polarised across c, the ε₂ of the transitions between bands is already over 1 at 0.3 eV, the lowest energy that is looked at, so no onset is given. A clear window, in which it stays under 1 just above the plasmon, is looked for only where the plasmon lies under 5 eV.", "At 633 nm, depending on the polarisation, it reflects 68% across c and 73% along c, a contrast of 5 points.", "The absorption of a small sphere of it in water has no strong, clear peak between 0.5 and 5 eV, but rises to 97 μm² per μm³ by 5 eV. The sphere's plasmon needs ε₁ near −3.5 and a small ε₂.", "From 3.06 eV to 3.45 eV, ε₁ is negative for one polarisation and positive for another. But to count as hyperbolic it has to be larger in size than ε₂ in both, and no such range is 0.05 eV wide. Within that stretch it comes nearest at 3.28 eV, where ε is −3.5 + 5.5i across c and 1.8 + 7.0i along c."]}, "run_times": {"this_property": ["r²SCAN single point with independent-particle optics (10 atoms, 294 k-points, 147-point k-mesh for the optics, 127 bands, k·p interpolation between the k-points): 86 s on 4 vCPUs (AMD EPYC)."]}}